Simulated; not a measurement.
{"formula": "Ba2SrAl2Sb4", "space_group": "C2/m", "property": "orbital make-up of the electronic states", "method": {"name": "r²SCAN+rVV10, with Löwdin's projections of the states", "program": "our DFT code", "known_error": "In our tests on 61 crystals, our DFT code and VASP agreed within 0.05 eV on a centre and 1 point on a share nine times in ten, but another choice of orbitals often changes a share by 10 to 60% of itself, and typically moves a centre by 0.1 eV, or by 0.3 for an early metal's d and 0.7 for a metal's p."}, "notes": ["Our DFT code projects the states on free atoms' orbitals, made orthogonal by Löwdin's method, and our own script averages over energy, so counts and shares are approximate.", "A shell's centre is the mean energy of the middle 80% of its filled states, over all its element's atoms, and its marks are the means around their 10% and 90% points. Its count includes its share of the bonds, so a formally empty shell has one too.", "Energies are from the valence-band top, and states are counted down to −17 eV. A shell may have gaps between its marks, so its centre is a mean and needn't be a level. Weight in a distant band can pull a mark far out, and the centre too.", "The shares of the highest filled and the lowest empty state are means over any states that are degenerate with them. Those within 0.3 eV can differ, since a flatter band nearby can outweigh that state.", "The rest of the states lies in shells that aren't named, such as most elements' outer s, or in no orbital, as between the atoms. Most metals' empty p shells aren't projected on, so their neighbours' counts and shares take in part of that weight.", "The empty d shells of Ba and Sr are projected on for the shares, and not for the counts.", "The d shells of Ba and Sr are wide enough to take in part of the neighbours' states, so their weight in the filled states can be too high.", "These states are calculated without spin–orbit coupling, which would split Ba 5p and Sb 5p, and could mix or swap the make-up of the band edges."], "caution": "The crystal's structure or ground state is in some doubt; see the notes after the results.", "values": {"filled_shells": {"Ba 5p": {"electrons_per_atom": 6.0, "centre_eV": -14.11, "lower_mark_eV": -14.3, "upper_mark_eV": -13.9}, "Al 3p": {"electrons_per_atom": 2.0, "centre_eV": null, "lower_mark_eV": null, "upper_mark_eV": -1.8}, "Sb 5s": {"electrons_per_atom": 1.6, "centre_eV": -9.04, "lower_mark_eV": -10.4, "upper_mark_eV": -5.3}, "Sb 5p": {"electrons_per_atom": 4.3, "centre_eV": -2.22, "lower_mark_eV": -4.7, "upper_mark_eV": -0.8}}, "shares_within_0.3_eV_of_the_valence_band_top_percent": {"Sb 5p": 73, "Ba 5d": 14, "Al 3p": 3, "Sr 4d": 3, "Sb 5s": 2, "the rest": 6}, "shares_within_0.3_eV_of_the_conduction_band_bottom_percent": {"Al 3p": 26, "Ba 5d": 16, "Sb 5p": 12, "Sb 5s": 5, "Sr 4d": 3, "the rest": 38}, "shares_of_the_highest_filled_state_percent": {"Sb 5p": 78, "Ba 5d": 12, "Al 3p": 5, "Sb 5s": 1, "the rest": 4}, "shares_of_the_lowest_empty_state_percent": {"Al 3p": 26, "Ba 5d": 21, "Sr 4d": 9, "Sb 5p": 7, "Sb 5s": 5, "the rest": 32}}, "structure": {"cell": {"a": 17.129, "b": 4.473, "c": 8.34, "beta": 109.81}, "sites": [["Ba", "4i", 0.1258, 0, 0.5483], ["Sr", "2a", 0, 0, 0], ["Al", "4i", 0.3299, 0, 0.024], ["Sb", "4i", 0.2117, 0, 0.1875], ["Sb", "4i", 0.4753, 0, 0.2663]], "relaxed_in": "r²SCAN+rVV10", "starting_structure": "a calculated one from the Alexandria database"}, "ground_state": {"method": "r²SCAN+rVV10", "program": "our DFT code", "energy_above_hull_meV_per_atom": 15, "magnetic_order": "none"}, "notes_on_the_results": {"notes": ["Part of Al 3p lies far down, among the s bands, which pull its lower mark down to −9.8 eV, and can pull its centre too, which comes out at −4.56 eV, so neither is given as a value.", "The highest energy at which Ba 5p holds most of the states is −13.93 eV, and the next band begins 2.95 eV above that.", "The remaining notes are on the crystal's structure and ground state.", "In r²SCAN+rVV10, a gap as narrow as this crystal's is often half the real one, or less."]}, "run_times": {"this_property": ["Our DFT code, r²SCAN+rVV10 single point with density of states, 2 runs (9 atoms, 196 k-points, 1,183-point k-mesh for the density of states): 46 to 47 s each on 16 vCPUs (AMD EPYC).", "Of these, the runs added for the analysis of the shells (methods run: r²SCAN+rVV10) used 12 vCPU-minutes.", "Of these, the runs added for the analysis of the band edges (methods run: r²SCAN+rVV10) used 13 vCPU-minutes.", "A calculation may also rest on runs that weren't added for it."]}}